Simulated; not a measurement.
{"formula": "ScRhO3", "space_group": "P2_1/c", "property": "electric field gradients and quadrupole couplings", "method": {"name": "r²SCAN", "program": "dft", "known_error": "In our tests on 74 crystals, 83 quadrupole couplings of various elements lay typically 10% from the measured ones, and within 25% four times in five, though small ones can be far off."}, "notes": ["The gradients are for atoms at rest. Vzz is the tensor's principal value of largest size. A coupling is the size of eQVzz/h, for the isotope's tabulated quadrupole moment Q (Stone, IAEA, INDC(NDS)-0833, 2021). A site's number counts its element's sites in the structure's order.", "The remaining notes are on the crystal's structure and ground state.", "In our tests on compounds of Rh, Ir, Pd, Pt or Au with oxygen or a halogen, the gap in r²SCAN was typically 30 to 50% narrower than HSE06's, which may itself be too wide."], "structure": {"cell": {"a": 7.466, "b": 7.45, "c": 10.293, "beta": 133.11}, "sites": [["Sc", "4e", 0.0639, 0.2342, 0.2891], ["Sc", "4e", 0.432, 0.7409, 0.7252], ["Rh", "2a", 0, 0, 0], ["Rh", "2b", 0.5, 0, 0], ["Rh", "2c", 0, 0, 0.5], ["Rh", "2d", 0.5, 0, 0.5], ["O", "4e", 0.0734, 0.7483, 0.9643], ["O", "4e", 0.1471, 0.5452, 0.7535], ["O", "4e", 0.2139, 0.5985, 0.2535], ["O", "4e", 0.2923, 0.1009, 0.5456], ["O", "4e", 0.3484, 0.0361, 0.1081], ["O", "4e", 0.4251, 0.25, 0.3899]], "relaxed_in": "r²SCAN", "starting_structure": "a calculated one from the Materials Project"}, "values": {"sites": {"Sc1": {"Vzz_1e21_V_per_m2": 4.96, "asymmetry": 0.73, "Vzz_axis": "at 63° to its shortest bond (to O)", "isotope": "45Sc", "quadrupole_coupling_size_MHz": 26.4, "highest_NQR_line_MHz": 5.34}, "Sc2": {"Vzz_1e21_V_per_m2": 4.93, "asymmetry": 0.45, "Vzz_axis": "at 44° to its shortest bond (to O)", "isotope": "45Sc", "quadrupole_coupling_size_MHz": 26.2, "highest_NQR_line_MHz": 5.5}, "Rh1": {"Vzz_1e21_V_per_m2": -2.29, "asymmetry": 0.77}, "Rh2": {"Vzz_1e21_V_per_m2": 2.41, "asymmetry": 0.33}, "Rh3": {"Vzz_1e21_V_per_m2": 1.95, "asymmetry": 0.68}, "Rh4": {"Vzz_1e21_V_per_m2": 3.64, "asymmetry": 0.56}, "O1": {"Vzz_1e21_V_per_m2": 8.93, "asymmetry": 0.55, "isotope": "17O", "quadrupole_coupling_size_MHz": 5.53, "highest_NQR_line_MHz": 1.57}, "O2": {"Vzz_1e21_V_per_m2": 9.38, "asymmetry": 0.64, "isotope": "17O", "quadrupole_coupling_size_MHz": 5.81, "highest_NQR_line_MHz": 1.63}, "O3": {"Vzz_1e21_V_per_m2": 9.63, "asymmetry": 0.43, "isotope": "17O", "quadrupole_coupling_size_MHz": 5.96, "highest_NQR_line_MHz": 1.73}, "O4": {"Vzz_1e21_V_per_m2": 9.68, "asymmetry": 0.53, "isotope": "17O", "quadrupole_coupling_size_MHz": 5.99, "highest_NQR_line_MHz": 1.71}, "O5": {"Vzz_1e21_V_per_m2": 9.01, "asymmetry": 0.7, "isotope": "17O", "quadrupole_coupling_size_MHz": 5.58, "highest_NQR_line_MHz": 1.55}, "O6": {"Vzz_1e21_V_per_m2": 8.9, "asymmetry": 0.58, "isotope": "17O", "quadrupole_coupling_size_MHz": 5.51, "highest_NQR_line_MHz": 1.56}}}, "ground_state": {"method": "r²SCAN", "program": "dft", "energy_above_hull_meV_per_atom": 2, "magnetic_order": "none"}, "notes_on_the_results": {"notes": ["The remaining notes are on the crystal's structure and ground state.", "An estimate puts this formula's other structure higher. It rests on a stored DFT result in the DFT code's r²SCAN+rVV10, shifted by a fit to the scale of the DFT code's r²SCAN. Only the shift depends on a structure that a learned potential relaxed."]}, "run_times": {"this_property": ["r²SCAN single point with electric field gradients (40 atoms, 96 k-points): 17 s on 16 vCPUs (AMD EPYC)."]}}